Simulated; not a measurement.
{"material": "Cr(110) on Mo₂C(101) (ζ-Fe₂N structure)", "family": "metal films on conducting carbides and nitrides", "design": {"metal": "Cr(110)", "substrate": "Mo2C(101)"}, "interface": "Cr(110) on Mo₂C(101) (ζ-Fe₂N structure)", "metal_structure": "bcc", "model": "A clean film on a clean face, at 0 K. It is strained to a common cell with at least six of its atoms to a layer, and never to a smaller one or a multiple of that, even where the two lattices match, so it usually meets the face at many different sites. The work of adhesion is the work to part them, or twice the metal's surface energy if that is less. The contact angle follows from it by the Young–Dupré equation.", "method": "r²SCAN+rVV10 with PAW, in our DFT code. The learned potential PET-MAD searched for the face's reconstruction and the film's placing, and DFT relaxed the lowest that it found, with the ceramic's lower half held and the film's outer layers rigid. There is no dipole correction. The search had left different reconstructions on the slab's top and its underside, and the film was laid on each. The first is the top's, and the second is the underside's, copied to the top. The work is counted from the more stable interface, which is the first, to the lower of the two bare slabs and of the two free films. The structures, the distances and the work before the sides relax are that interface's. The ceramic's surface energy is that of a slab with the lower of those two reconstructions on both sides, by r²SCAN+rVV10 in our DFT code, with its own PAW datasets and a smooth cutoff centred on 450 eV. Each material's crystal, the ceramic's surface energy and the metal's were calculated once beforehand, and aren't among this design's timed runs. The crystals are from our DFT code, and a surface energy whose method isn't given above is from our DFT code.", "check_against_measurements": {"summary": "The work of adhesion was compared with published wetting, mostly read at second hand (Samsonov 1980, Xiao 1996, Nicholas 1998, Frage 2002, and others). Nearly all is of liquid drops, whose works were divided by 0.78, the median ratio of the liquids' measured tensions to the calculated surface energies. Only six pairs on these crystals were scored, too few for a verdict. Changes between Ag, Cu, Co and Ni on TiN were 0.89 J/m² off, against 1.68 for predicting none. The one change of substrate was 2.7 J/m² off, against a single doubtful angle for Co on ZrN, so the least change is supported only for a change of metal. On TiN and TiC, Ag, Cu, Co and Sn came out 0.5 to 1.2 J/m² too high. Pairs that reacted in the laboratory or were disputed were left out, though some are allowed here, such as Co on TiC. The angle was not scored, and the height is unchecked. Those six are all on the rock salt structure. Two that were found later, Cu on Mo₂C and Ag on Ti₂SnC, were missed by 0.1 and 0.2 J/m². The second was calculated to wet fully, so its value is just twice silver's surface energy. The other structures are unchecked, as are films of Sb, Bi and compounds.", "properties": {"work of adhesion": {"bar": "missed, with an error in a change of 1.30 J/m² where at most 0.45 was allowed, on 4 independent changes where 8 were needed", "least_change_taken_as_resolved": "1.5 J/m²"}}}, "warnings": ["This method makes chromium far too magnetic, with 2.4 to 2.8 μB inside test films and a lattice constant of 2.945 Å in our DFT code, and 2.7 μB and 2.950 Å for the crystal in VASP, against a measured 0.62 μB and 2.884 Å (as quoted by Harris-Lee et al. 2021, arXiv:2103.02532). Held nonmagnetic, in cells of other strains, its surface energy was a quarter higher, and its work to part about 0.1 J/m² higher on three oxides and 1.0 higher on one nitride. So its values needn't be real chromium's.", "The pair was screened for reactions by a potential with no spin, which can miss this metal's."], "caution": "Some of these results are doubtful; see the notes after them.", "work_of_adhesion_J_per_m2": 4.01, "work_to_part_J_per_m2": 4.01, "work_to_part_before_sides_relax_J_per_m2": 4.83, "work_to_part_by_PET_MAD_J_per_m2": null, "given_back_as_sides_relax_J_per_m2": null, "contact_angle_degrees": 74, "metal_surface_energy_J_per_m2": 3.13, "ceramic_surface_energy_mean_of_both_faces_J_per_m2": 3.02, "first_layer_above_highest_ceramic_atom_angstrom": 1.51, "first_layer_to_nearest_ceramic_atom": {"Cr–Mo": {"least_angstrom": 2.34, "mean_angstrom": 2.64, "film_atoms": 14, "film_atoms_near_the_least": 9, "near_means_within_angstrom": 0.35}, "Cr–C": {"least_angstrom": 2.06, "mean_angstrom": 2.56, "film_atoms": 14, "film_atoms_near_the_least": 10, "near_means_within_angstrom": 0.35}}, "in_the_top_angstrom_of_a_cell_of_the_bare_face": "2 C and 4 Mo, for the reconstruction under the film", "area_angstrom2": 84.8, "film_principal_strains": [0.0513, -0.0606], "angle_as_laid_between_film_shortest_in_plane_bond_and_face_shortest_repeat_degrees": 34.9, "k_mesh": [3, 3, 1], "crystals": ["Mo₂C is indexed in Pbcn, with a = 4.718 Å, b = 6.040 Å, c = 5.197 Å, as DFT relaxed it. It started from the Materials Project's entry mp-1552, which PET-MAD relaxed first."], "structure_relaxed_by_PET_MAD": {"cell_angstrom": [[-7.02, 6.04, 0.0], [-7.02, -6.04, 0.0], [0.0, 0.0, 27.838]], "elements": ["Mo", "Mo", "Mo", "Mo", "C", "C", "C", "C", "Mo", "Mo", "Mo", "Mo", "Mo", "Mo", "Mo", "Mo", "C", "C", "C", "C", "Mo", "Mo", "Mo", "Mo", "Mo", "Mo", "Mo", "Mo", "C", "C", "C", "C", "Mo", "Mo", "Mo", "Mo", "Mo", "Mo", "Mo", "Mo", "C", "C", "C", "C", "Mo", "Mo", "Mo", "Mo", "Mo", "Mo", "Mo", "Mo", "C", "C", "C", "C", "Mo", "Mo", "Mo", "Mo", "Mo", "Mo", "Mo", "Mo", "C", "C", "C", "C", "Mo", "Mo", "Mo", "Mo", "Cr", "Cr", "Cr", "Cr", "Cr", "Cr", "Cr", "Cr", "Cr", "Cr", "Cr", "Cr", "Cr", "Cr", "Cr", "Cr", "Cr", "Cr", "Cr", "Cr", "Cr", "Cr", "Cr", "Cr", "Cr", "Cr", "Cr", "Cr", "Cr", "Cr", "Cr", "Cr", "Cr", "Cr", "Cr", "Cr", "Cr", "Cr", "Cr", "Cr", "Cr", "Cr", "Cr", "Cr", "Cr", "Cr", "Cr", "Cr", "Cr", "Cr", "Cr", "Cr", "Cr", "Cr", "Cr", "Cr"], "positions_angstrom": [[-6.094, 3.778, 5.5], [-6.094, -2.262, 5.5], [-6.236, 0.759, 5.655], [-6.236, -5.281, 5.655], [-1.283, 0.702, 5.688], [-8.303, 0.702, 5.688], [-4.729, 2.273, 5.515], [-4.729, -3.767, 5.515], [-3.352, 0.756, 6.053], [-10.371, 0.756, 6.053], [-10.419, -2.264, 6.266], [-3.399, -2.264, 6.266], [-8.244, -3.729, 7.119], [-8.244, 2.31, 7.119], [-8.212, -0.7, 7.238], [-1.192, -0.7, 7.238], [-11.745, -0.741, 5.513], [-4.725, -0.741, 5.513], [-6.771, 3.784, 7.381], [-6.771, -2.256, 7.381], [-12.323, -0.73, 7.677], [-5.303, -0.73, 7.677], [-5.309, 2.242, 7.677], [-5.309, -3.798, 7.677], [-10.127, -2.226, 8.815], [-3.107, -2.226, 8.815], [-3.076, 0.716, 8.804], [-10.096, 0.716, 8.804], [-5.149, 0.739, 9.147], [-12.168, 0.739, 9.147], [-8.659, -3.759, 9.147], [-8.659, 2.281, 9.147], [-7.227, -5.304, 9.407], [-7.227, 0.736, 9.407], [-7.194, -2.284, 9.443], [-7.194, 3.756, 9.443], [-4.974, 2.301, 10.575], [-4.961, -3.756, 10.603], [-12.003, -0.714, 10.645], [-4.971, -0.728, 10.639], [-7.079, -0.755, 10.857], [-7.078, 5.269, 10.894], [-10.579, -2.25, 10.931], [-3.56, -2.244, 10.977], [-9.167, -0.734, 11.167], [-2.13, -0.732, 11.192], [-9.131, -3.775, 11.172], [-9.141, 2.287, 11.176], [-6.983, 3.774, 12.422], [-6.941, -2.332, 12.229], [-6.925, 0.766, 12.302], [-6.915, -5.306, 12.357], [-1.963, 0.75, 12.692], [-8.99, 0.766, 12.633], [-5.439, 2.285, 12.551], [-5.429, -3.776, 12.602], [-4.041, 0.728, 12.956], [-11.039, 0.763, 13.053], [-10.997, -2.264, 13.022], [-3.951, -2.26, 13.092], [-8.895, -3.728, 14.116], [-8.78, 2.319, 14.042], [-8.818, -0.788, 14.017], [-1.817, -0.745, 14.169], [-10.754, -0.7, 14.767], [-3.898, -0.747, 14.724], [-7.427, -2.263, 14.3], [-7.364, 3.816, 14.86], [-12.854, -0.845, 14.357], [-5.985, -0.717, 14.34], [-5.973, 2.177, 14.526], [-6.0, -3.702, 14.566], [-15.802, 1.383, 16.358], [-11.851, -0.107, 16.436], [-14.745, 3.96, 16.255], [-16.868, -1.162, 16.49], [-12.862, -2.692, 16.528], [-17.786, -3.705, 16.307], [-20.955, 0.592, 16.341], [-17.486, 3.731, 16.013], [-13.362, 1.797, 16.714], [-9.434, 0.245, 16.253], [-18.149, 0.874, 15.934], [-14.402, -0.719, 16.434], [-19.193, -1.656, 16.41], [-15.322, -3.231, 16.398], [-17.851, 2.335, 18.237], [-13.859, 0.574, 18.43], [-16.845, 4.902, 18.248], [-18.865, -0.226, 18.278], [-14.862, -1.986, 18.383], [-12.823, 3.212, 18.391], [-15.847, -4.587, 18.327], [-15.411, 2.79, 18.308], [-11.277, 1.043, 18.352], [-21.364, -0.692, 18.247], [-16.386, 0.188, 18.324], [-12.313, -1.522, 18.362], [-17.336, -2.446, 18.352], [-20.343, 1.891, 18.306], [-15.848, 1.467, 20.255], [-11.837, -0.258, 20.255], [-14.845, 4.056, 20.255], [-16.851, -1.121, 20.255], [-12.84, -2.847, 20.255], [-17.854, -3.71, 20.255], [-20.862, 0.604, 20.255], [-17.352, 3.624, 20.255], [-13.341, 1.899, 20.255], [-9.33, 0.173, 20.255], [-18.355, 1.036, 20.255], [-14.344, -0.69, 20.255], [-19.358, -1.553, 20.255], [-15.347, -3.278, 20.255], [-17.854, 2.33, 22.338], [-13.843, 0.604, 22.338], [-16.851, 4.919, 22.338], [-18.857, -0.258, 22.338], [-14.845, -1.984, 22.338], [-12.84, 3.193, 22.338], [-15.848, -4.573, 22.338], [-15.347, 2.762, 22.338], [-11.336, 1.036, 22.338], [-21.364, -0.69, 22.338], [-16.35, 0.173, 22.338], [-12.338, -1.553, 22.338], [-17.352, -2.416, 22.338], [-20.361, 1.899, 22.338]]}, "structure_relaxed_by_DFT": {"cell_angstrom": [[-7.02, 6.04, 0.0], [-7.02, -6.04, 0.0], [0.0, 0.0, 27.838]], "elements": ["Mo", "Mo", "Mo", "Mo", "C", "C", "C", "C", "Mo", "Mo", "Mo", "Mo", "Mo", "Mo", "Mo", "Mo", "C", "C", "C", "C", "Mo", "Mo", "Mo", "Mo", "Mo", "Mo", "Mo", "Mo", "C", "C", "C", "C", "Mo", "Mo", "Mo", "Mo", "Mo", "Mo", "Mo", "Mo", "C", "C", "C", "C", "Mo", "Mo", "Mo", "Mo", "Mo", "Mo", "Mo", "Mo", "C", "C", "C", "C", "Mo", "Mo", "Mo", "Mo", "Mo", "Mo", "Mo", "Mo", "C", "C", "C", "C", "Mo", "Mo", "Mo", "Mo", "Cr", "Cr", "Cr", "Cr", "Cr", "Cr", "Cr", "Cr", "Cr", "Cr", "Cr", "Cr", "Cr", "Cr", "Cr", "Cr", "Cr", "Cr", "Cr", "Cr", "Cr", "Cr", "Cr", "Cr", "Cr", "Cr", "Cr", "Cr", "Cr", "Cr", "Cr", "Cr", "Cr", "Cr", "Cr", "Cr", "Cr", "Cr", "Cr", "Cr", "Cr", "Cr", "Cr", "Cr", "Cr", "Cr", "Cr", "Cr", "Cr", "Cr", "Cr", "Cr", "Cr", "Cr", "Cr", "Cr"], "positions_angstrom": [[-6.094, 3.778, 5.5], [-6.094, -2.262, 5.5], [-6.236, 0.759, 5.655], [-6.236, -5.281, 5.655], [-1.283, 0.702, 5.688], [-8.303, 0.702, 5.688], [-4.729, 2.273, 5.515], [-4.729, -3.767, 5.515], [-3.352, 0.756, 6.053], [-10.371, 0.756, 6.053], [-10.419, -2.264, 6.266], [-3.399, -2.264, 6.266], [-8.244, -3.729, 7.119], [-8.244, 2.31, 7.119], [-8.212, -0.7, 7.238], [-1.192, -0.7, 7.238], [-11.745, -0.741, 5.513], [-4.725, -0.741, 5.513], [-6.771, 3.784, 7.381], [-6.771, -2.256, 7.381], [-12.323, -0.73, 7.677], [-5.303, -0.73, 7.677], [-5.309, 2.242, 7.677], [-5.309, -3.798, 7.677], [-10.127, -2.226, 8.815], [-3.107, -2.226, 8.815], [-3.076, 0.716, 8.804], [-10.096, 0.716, 8.804], [-5.149, 0.739, 9.147], [-12.168, 0.739, 9.147], [-8.659, -3.759, 9.147], [-8.659, 2.281, 9.147], [-7.227, -5.304, 9.407], [-7.227, 0.736, 9.407], [-7.194, -2.284, 9.443], [-7.194, 3.756, 9.443], [-4.99, 2.313, 10.564], [-4.975, -3.741, 10.582], [-12.002, -0.714, 10.645], [-4.979, -0.716, 10.649], [-7.083, -0.755, 10.858], [-7.08, 5.276, 10.886], [-10.584, -2.257, 10.948], [-3.568, -2.243, 10.988], [-9.171, -0.737, 11.138], [-2.14, -0.727, 11.155], [-9.152, -3.788, 11.173], [-9.154, 2.278, 11.164], [-7.018, 3.75, 12.36], [-6.97, -2.333, 12.238], [-6.942, 0.739, 12.31], [-6.94, -5.32, 12.358], [-1.984, 0.716, 12.68], [-9.008, 0.761, 12.624], [-5.484, 2.29, 12.535], [-5.465, -3.787, 12.589], [-4.065, 0.727, 12.966], [-11.064, 0.722, 12.94], [-11.006, -2.292, 13.051], [-3.978, -2.293, 13.091], [-8.859, -3.703, 14.024], [-8.794, 2.367, 13.987], [-8.836, -0.798, 13.996], [-1.838, -0.804, 14.134], [-10.807, -0.659, 14.721], [-3.893, -0.728, 14.735], [-7.407, -2.252, 14.323], [-7.39, 3.858, 14.926], [-12.886, -0.853, 14.307], [-5.962, -0.725, 14.296], [-6.103, 2.208, 14.481], [-6.034, -3.741, 14.545], [-15.773, 1.44, 16.419], [-11.912, -0.125, 16.514], [-14.737, 4.006, 16.348], [-16.83, -1.126, 16.563], [-12.907, -2.728, 16.618], [-17.815, -3.676, 16.391], [-20.953, 0.633, 16.415], [-17.487, 3.692, 16.078], [-13.33, 1.868, 16.832], [-9.471, 0.23, 16.311], [-18.241, 0.956, 16.058], [-14.38, -0.673, 16.568], [-19.222, -1.578, 16.521], [-15.339, -3.234, 16.498], [-17.858, 2.352, 18.448], [-13.852, 0.605, 18.645], [-16.85, 4.933, 18.458], [-18.856, -0.224, 18.516], [-14.862, -1.958, 18.604], [-12.837, 3.232, 18.618], [-15.855, -4.56, 18.53], [-15.387, 2.798, 18.542], [-11.305, 1.053, 18.591], [-21.367, -0.674, 18.506], [-16.366, 0.205, 18.549], [-12.334, -1.513, 18.574], [-17.335, -2.418, 18.573], [-20.366, 1.914, 18.544], [-15.853, 1.487, 20.639], [-11.842, -0.239, 20.639], [-14.85, 4.076, 20.639], [-16.856, -1.102, 20.639], [-12.845, -2.827, 20.639], [-17.859, -3.69, 20.639], [-20.867, 0.624, 20.639], [-17.357, 3.644, 20.64], [-13.346, 1.918, 20.64], [-9.335, 0.193, 20.64], [-18.36, 1.056, 20.64], [-14.349, -0.67, 20.64], [-19.363, -1.533, 20.64], [-15.352, -3.259, 20.64], [-17.859, 2.35, 22.722], [-13.848, 0.624, 22.722], [-16.856, 4.938, 22.722], [-18.862, -0.239, 22.722], [-14.85, -1.964, 22.722], [-12.845, 3.213, 22.722], [-15.853, -4.553, 22.722], [-15.352, 2.781, 22.722], [-11.34, 1.056, 22.722], [-21.369, -0.67, 22.722], [-16.355, 0.193, 22.722], [-12.343, -1.533, 22.722], [-17.357, -2.396, 22.722], [-20.366, 1.918, 22.722]]}, "notes_on_the_results": {"warnings": ["The ceramic's top, from which the height is taken, is at its highest C, and 0.22 Å above the bare face's. Of the atoms in its outer 1 Å, 3 of 4 C have risen by 0.22 to 0.32 Å, 3 of 8 Mo have risen by 0.10 to 0.19 Å and 1 of 4 C has sunk by 0.38 Å. The rest have kept their heights within 0.1 Å.", "The film lies on a reconstruction that, when bare, is 0.17 J/m² above the other. The work to part assumes that the face has time to rebuild as it's bared, and would be 4.18 J/m² if it hadn't. A film that is laid cold may stay on the lower reconstruction, where it takes 3.88 J/m² to part.", "The face's reconstructions come from short searches, so the film or the bare face may prefer yet another."], "why_null": "work_to_part_by_PET_MAD_J_per_m2 and given_back_as_sides_relax_J_per_m2 weren't calculated for the slabs that give the work to part."}, "run_times": ["search of a film's placings with PET-MAD (128 atoms): 95 s on 16 vCPUs (AMD EPYC).", "r²SCAN+rVV10 relaxation of a slab in our DFT code (128 atoms): 923 s on 60 vCPUs (AMD EPYC).", "r²SCAN+rVV10 relaxation of a slab in our DFT code, 6 runs (56 to 72 atoms): 48 to 1,020 s each on 16 vCPUs (AMD EPYC, Intel Xeon).", "r²SCAN+rVV10 single point of a bare slab in our DFT code, 2 runs (72 atoms): 42 to 58 s each on 16 vCPUs (Intel Xeon).", "r²SCAN+rVV10 single point of a bare film, with spin, in our DFT code, 2 runs (56 atoms): 125 to 163 s each on 16 vCPUs (Intel Xeon).", "r²SCAN+rVV10 single point of a joined cell, with spin, in our DFT code, 2 runs (128 atoms): 401 to 703 s each on 16 vCPUs (Intel Xeon).", "search of a film's placings with PET-MAD (128 atoms): 98 s on 16 vCPUs (AMD EPYC).", "relaxation in our DFT code, with no result as it ran out of memory: 814 s on 16 vCPUs (AMD EPYC).", "r²SCAN+rVV10 relaxation of a joined cell, with spin, in our DFT code (128 atoms): 2,099 s on 32 vCPUs (Intel Xeon).", "r²SCAN+rVV10 relaxation of a bare slab in our DFT code, 2 runs (72 atoms): 86 to 571 s each on 16 vCPUs (Intel Xeon).", "r²SCAN+rVV10 relaxation of a bare film, with spin, in our DFT code, 3 runs (56 atoms): 254 to 1,522 s each on 16 vCPUs (Intel Xeon).", "r²SCAN+rVV10 relaxation of a bare slab, with spin, in our DFT code (72 atoms): 2,799 s on 16 vCPUs (Intel Xeon)."]}